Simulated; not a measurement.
{"formula": "C4HF3N2O", "space_group": "P2_1/c", "property": "effective masses", "method": {"name": "r²SCAN+rVV10 without spin–orbit coupling or phonons, as the bare bands' conductivity masses, averaged over each edge's carriers at 300 K", "program": "The DFT code and BoltzTraP2 26.3.1"}, "notes": ["A carrier's mass is the harmonic mean over directions.", "The distance to the next band is the least at one k-point, among the states within 0.1 eV of the edge.", "A density-of-states mass gives the effective density of states at 300 K, and can lie under the conductivity mass where a band isn't parabolic.", "Values are capped at 50 mₑ. A heavier mass is only rough, and the interpolation's noise can make it far too light.", "Coordinates of k are in the reciprocal axes of the conventional cell.", "The remaining notes are on the crystal's structure and ground state.", "In a crystal of molecules, the gap in r²SCAN+rVV10 was typically 35 to 45% narrower than by G₀W₀ in our tests."], "values": {"electron_mass_mₑ": 4.0, "electron_masses_by_direction_mₑ": {"along b": 1.4, "along c": "over 50", "normal to the bc plane": "over 50"}, "electron_density_of_states_mass_mₑ": 11, "effective_density_of_conduction_states_at_300_K_per_cm3": 9e+20, "conduction_bottom_at": "zone-boundary point k = (0, 0.5, 0)", "distance_to_the_next_conduction_band_eV": 0.0, "hole_mass_mₑ": 17, "hole_masses_by_direction_mₑ": {"along b": 7.5, "at 3° from c": 26, "at 3° from the normal to the bc plane": "over 50"}, "hole_density_of_states_mass_mₑ": 14, "effective_density_of_valence_states_at_300_K_per_cm3": 1.4e+21, "valence_top_at": "zone-boundary point k = (0, 0.5, 0)", "distance_to_the_next_valence_band_eV": 0.0}, "structure": {"cell": {"a": 10.381, "b": 4.783, "c": 9.694, "beta": 99.47}, "sites": [["C", "4e", 0.1572, 0.0526, 0.4476], ["C", "4e", 0.2003, 0.2197, 0.5582], ["C", "4e", 0.2387, 0.6712, 0.9219], ["C", "4e", 0.326, 0.1733, 0.6434], ["H", "4e", 0.4793, 0.6101, 0.163], ["O", "4e", 0.3693, 0.1779, 0.2449], ["N", "4e", 0.3498, 0.726, 0.9962], ["N", "4e", 0.3909, 0.5538, 0.1033], ["F", "4e", 0.0424, 0.0898, 0.3672], ["F", "4e", 0.1279, 0.0726, 0.093], ["F", "4e", 0.1946, 0.6576, 0.3169]], "relaxed_in": "r²SCAN+rVV10", "starting_structure": "a measured one from the Crystallography Open Database"}, "ground_state": {"method": "r²SCAN+rVV10", "program": "dft", "energy_above_hull_meV_per_atom": 325, "magnetic_order": "none"}, "notes_on_the_results": {"notes": ["Electrons, whose edge lies at the zone-boundary point k = (0, 0.5, 0): 1.35 mₑ along b, 120 along c and 4200 normal to the bc plane, with a harmonic mean of 4.01. Their density-of-states mass, with all bands and valleys, is 10.9 mₑ. Two bands meet at the edge, to within 5 meV.", "Holes, whose edge lies at the zone-boundary point k = (0, 0.5, 0): 7.53 mₑ along b, 26.4 at 3° from c and 110 at 3° from the normal to the bc plane, with a harmonic mean of 16.7. Their density-of-states mass, with all bands and valleys, is 14.5 mₑ. At the edge's own wavevector, the next band lies 0.01 eV lower. Among the states within 0.1 eV of the edge, that vertical distance falls to zero.", "The remaining notes are on the crystal's structure and ground state.", "Its volume ends 5% smaller than in the measured structure from which it began. The calculation leaves out thermal and zero-point expansion."], "on_the_method": {"known_error": "We have no test on crystals of molecules or on bands as narrow as its electrons' and holes', whose masses depend strongly on the functional, and whose real carriers often hop as small polarons."}}, "run_times": {"this_property": ["r²SCAN+rVV10 single point with band energies, 6 runs (44 atoms, 24 k-points): from 9 s (bands at 39 k-points) to 51 s (bands at 143 k-points) on 16 vCPUs, summing to 2.7 min.", "BoltzTraP2, band interpolation and Boltzmann transport (44 atoms, 8 bands, 412 irreducible k-points): 5 s on 4 vCPUs (AMD EPYC).", "Together these used 44 vCPU-minutes."]}}